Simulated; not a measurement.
{"formula": "C9H21P", "space_group": "P-1", "property": "refractive index and optical absorption", "method": {"name": "r²SCAN+rVV10 by independent particles, moved to HSE06's gap, without excitons, local fields, phonons or spin–orbit coupling", "program": "dft", "known_error": "In our tests on three crystals of molecules or rare-gas atoms the refractive index was 6 to 9% too high, partly because their relaxed cells are denser than the measured ones."}, "notes": ["The onsets rest on HSE06's gap, which is too narrow in such crystals, and leave out excitons, which lower a real edge and so take back much of that error, or reverse it. In our two tests, that gap lay 0.3 and 0.4 eV above the measured edge of absorption.", "Coordinates of k are in the reciprocal axes of the conventional cell.", "The remaining notes are on the crystal's structure and ground state.", "In a crystal of molecules, the gap in r²SCAN+rVV10 was typically 35 to 45% narrower than by G₀W₀ in our tests."], "values": {"refractive_index_at_long_wavelengths": 1.63, "electronic_permittivity": 2.66, "refractive_index_at_589_nm": 1.65, "refractive_index_at_589_nm_by_polarisation": {"at 29° from a": 1.63, "at 13° from b": 1.66, "at 31° from c": 1.66}, "birefringence_at_long_wavelengths": 0.024, "birefringence_at_589_nm": 0.026, "abbe_number": 49, "onset_of_direct_absorption_at_1_per_μm_eV": 5.85, "onset_above_band_gap_eV": 0.24, "onset_of_direct_absorption_at_10_per_μm_eV": 5.92, "direct_absorption_at_589_nm_per_μm": 0, "efficiency_of_an_ideal_solar_cell_0.5_μm_thick_by_direct_absorption_percent": 0.0}, "structure": {"cell": {"a": 5.468, "b": 7.825, "c": 11.693, "alpha": 95.89, "beta": 94.71, "gamma": 93.36}, "sites": [["C", "2i", 0.0079, 0.0949, 0.2414], ["C", "2i", 0.0288, 0.5384, 0.7519], ["C", "2i", 0.2216, 0.3258, 0.4367], ["C", "2i", 0.2255, 0.3823, 0.9109], ["C", "2i", 0.2385, 0.5419, 0.8469], ["C", "2i", 0.2491, 0.1015, 0.1844], ["C", "2i", 0.2559, 0.1855, 0.517], ["C", "2i", 0.2821, 0.9336, 0.1106], ["C", "2i", 0.4727, 0.2291, 0.6078], ["H", "2i", -0.0003, -0.0153, 0.2921], ["H", "2i", 0.0269, 0.4191, 0.6936], ["H", "2i", 0.0557, 0.3728, 0.9535], ["H", "2i", 0.0864, 0.1637, 0.559], ["H", "2i", 0.1484, 0.9298, 0.8245], ["H", "2i", 0.1494, 0.4636, 0.2112], ["H", "2i", 0.1392, 0.9101, 0.0386], ["H", "2i", 0.2057, 0.4498, 0.4879], ["H", "2i", 0.2356, 0.6579, 0.9078], ["H", "2i", 0.228, 0.2658, 0.8509], ["H", "2i", 0.2549, 0.2079, 0.1305], ["H", "2i", 0.2826, 0.0634, 0.4665], ["H", "2i", 0.2698, 0.8238, 0.161], ["H", "2i", 0.3798, 0.3826, 0.9764], ["H", "2i", 0.3843, 0.3419, 0.389], ["H", "2i", 0.4041, 0.129, 0.2505], ["H", "2i", 0.4146, 0.5532, 0.8088], ["H", "2i", 0.3564, 0.7546, 0.4335], ["H", "2i", 0.4604, 0.9352, 0.0749], ["H", "2i", 0.4501, 0.3495, 0.661], ["H", "2i", 0.4913, 0.1272, 0.6645], ["P", "2i", 0.0636, 0.7163, 0.6607]], "relaxed_in": "r²SCAN+rVV10", "starting_structure": "a measured one from the Crystallography Open Database"}, "ground_state": {"method": "r²SCAN+rVV10", "program": "dft", "energy_above_hull_meV_per_atom": 45, "magnetic_order": "none"}, "notes_on_the_results": {"notes": ["Every transition is moved up by 0.88 eV, which makes the least direct gap 5.84 eV, as in HSE06. The band gap in HSE06 is 5.62 eV, and without phonons nothing is absorbed between the two.", "The transition across r²SCAN+rVV10's least direct gap, at a point near k = (−0.35, 0.51, 0.23), is weak: its Kane energy 2|p|²/m is 0.34 eV, as a mean over polarisations. The first transition at that point whose mean Kane energy is 1 eV or more lies 3.02 eV higher. But absorption is strong just above that gap, so the transition across the least direct gap doesn't describe the edge.", "Some polarisation reaches 1 per μm at 5.84 eV, and at 5.97 eV all of them do, a spread of 0.12 eV. The first polarisation lies at 32° from b and the last at 40° from c, 89° apart.", "Up to 13 eV, the mean ε₂, smoothed by 0.1 eV, has peaks of 1.3 at 6.6 eV and 3.8 at 11.7 eV.", "The remaining notes are on the crystal's structure and ground state.", "Its volume ends 7% smaller than in the measured structure from which it began. The calculation leaves out thermal and zero-point expansion."]}, "run_times": {"this_property": ["HSE06 single point with band energies (62 atoms, 12 k-points, bands at 9 k-points): 20 s on 16 vCPUs (AMD EPYC).", "r²SCAN+rVV10 single point with independent-particle optics (62 atoms, 36 k-points, 18-point k-mesh for the optics, 195 bands, k·p interpolation between the k-points): 32 s on 16 vCPUs (AMD EPYC).", "r²SCAN+rVV10 single point with independent-particle optics (62 atoms, 36 k-points, 1 k-point for the optics, 93 empty bands): 20 s on 16 vCPUs (AMD EPYC).", "Together these used 19 vCPU-minutes."]}}